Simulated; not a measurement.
{"series": "A molecule breaks one of a surface atom's bonds (the etchant: X₂; the proton's relay: none; the surface: Si(100)-(2×1), with one X on each dimer atom; the site: 1; the bond: to *Ge (a back bond); the atom's end groups: X₃; the atom's bonds to the solid: 1; the earlier steps: 2 × X₂; the atom's replaced neighbours: 3 Ge)", "what_changes": "the halogen X", "about": "These values are gathered from the members' own records, and the series may have further members that aren't given here. A pair of members is compared in the methods that have both. The methods disagree on it if two put it in opposite orders, each by more than any stated margin, and it's otherwise too close to tell if one is within that margin. Signs are counted likewise. A percentage is null where the mean size is within the margin. Agreement between methods doesn't show that they're right.", "quantities": [{"quantity": "the reaction energy, in eV", "methods_and_checks": ["Plane-wave PAW DFT on slabs in the DFT code, with no zero-point terms. A learned potential proposed the structures, r²SCAN+rVV10 converged them, and any other method is a single point on those. Where 17 saddles from the same search were set against experiments, mostly for small molecules on silicon and metals, r²SCAN+rVV10's energy from the gas was off by 0.38 eV on average (70% of their mean size), and too low in 16. Against seven measured activation energies of eliminations from silanes, halodisilanes and germanes in the gas, r²SCAN+rVV10 with zero-point terms was off by 0.18 eV on average (8%), and missed our mark on the changes between like reactions (0.28 eV off, or about 100% of their mean size). On those molecules ωB97M-V (7%) and CCSD(T) (5%) met our marks. The highest step of one atom's removal didn't predict the measured activation energies of eight whole etches of Si and SiO₂, and missed our mark. Three of those, all by halogens or their atoms, had a stage for which no path to a stable product was found, and the other five were off by 0.8 eV on average (about 80%). RPBE has no dispersion term, so can put a state that dispersion binds, as it does a large adsorbed molecule, far too high. The methods' agreement is therefore also counted without it."], "members": [{"member": "F", "note": "Its own record lists a doubt. A search for the etchant's first reaction there has a record of its own. Earlier steps left its group in a pit, and the value includes the relief of any strain there.", "r²SCAN+rVV10": -6.82, "HSE06-D3(BJ)": -6.67, "rev-vdW-DF2": -6.6, "RPBE": -7.04, "ωB97M-V": -6.8}, {"member": "Cl", "note": "Its own record lists a doubt. A search for the etchant's first reaction there has a record of its own. Earlier steps left its group in a pit, and the value includes the relief of any strain there. Its layer is crowded, and the value includes that strain or its relief.", "r²SCAN+rVV10": -4.04, "HSE06-D3(BJ)": -3.75, "rev-vdW-DF2": -3.66, "RPBE": -4.79, "ωB97M-V": -3.85}], "agreement": {"margin": 0.03, "all methods but RPBE": {"on_each_member's_sign": {"agree": 2, "disagree": 0}, "on_each_pair's_order": {"agree": 1, "disagree": 0}}, "all methods": {"on_each_member's_sign": {"agree": 2, "disagree": 0}, "on_each_pair's_order": {"agree": 1, "disagree": 0}}, "HSE06-D3(BJ) against r²SCAN+rVV10": {"on_each_member's_sign": {"agree": 2, "disagree": 0}, "on_each_pair's_order": {"agree": 1, "disagree": 0}, "mean_difference": 0.22, "mean_absolute_difference_as_percent_of_the_mean_size": 4.1, "mean_absolute_difference_in_changes_between_members_as_percent_of_their_mean_size": 5.0}, "rev-vdW-DF2 against r²SCAN+rVV10": {"on_each_member's_sign": {"agree": 2, "disagree": 0}, "on_each_pair's_order": {"agree": 1, "disagree": 0}, "mean_difference": 0.3, "mean_absolute_difference_as_percent_of_the_mean_size": 5.5, "mean_absolute_difference_in_changes_between_members_as_percent_of_their_mean_size": 5.8}, "ωB97M-V against r²SCAN+rVV10": {"on_each_member's_sign": {"agree": 2, "disagree": 0}, "on_each_pair's_order": {"agree": 1, "disagree": 0}, "mean_difference": 0.105, "mean_absolute_difference_as_percent_of_the_mean_size": 1.9, "mean_absolute_difference_in_changes_between_members_as_percent_of_their_mean_size": 6.1}, "RPBE against r²SCAN+rVV10": {"on_each_member's_sign": {"agree": 2, "disagree": 0}, "on_each_pair's_order": {"agree": 1, "disagree": 0}, "mean_difference": -0.485, "mean_absolute_difference_as_percent_of_the_mean_size": 8.9, "mean_absolute_difference_in_changes_between_members_as_percent_of_their_mean_size": 19.1}}}]}